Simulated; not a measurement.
{"formula": "CaNi2RuO6", "space_group": "R3", "property": "effective masses", "method": {"name": "r²SCAN+U without spin–orbit coupling or phonons, as the bare bands' conductivity masses, averaged over each edge's carriers at 300 K", "program": "The DFT code and BoltzTraP2 26.3.1"}, "notes": ["A carrier's mass is the harmonic mean over directions.", "The distance to the next band is the least at one k-point, among the states within 0.1 eV of the edge.", "The masses are averaged over magnetic domains.", "The moments are held in their order, which a real crystal may have lost at 300 K. Another order, even of nearly the same energy, can halve or double a heavy mass.", "These masses can depend strongly on the U, and with the same U two codes differed by a quarter in one of our tests. Real carriers in such a crystal may hop as small polarons, which are left out.", "The remaining notes are on the crystal's structure and ground state.", "r²SCAN+U can choose the wrong magnetic order, or give one to a crystal that really has none."], "caution": "Some of these results are doubtful; see the notes after them.", "structure": {"cell": {"a": 5.164, "c": 14.145}, "sites": [["Ca", "3a", 0, 0, 0], ["Ni", "3a", 0, 0, 0.2073], ["Ni", "3a", 0, 0, 0.7217], ["Ru", "3a", 0, 0, 0.5218], ["O", "9b", 0.0046, 0.3258, 0.124], ["O", "9b", 0.0808, 0.7261, 0.2784]], "relaxed_in": "r²SCAN+U (U = 2.4 eV on Ni)", "starting_structure": "a calculated one from the Alexandria database"}, "values": {"electron_mass_mₑ": 8.2, "electron_masses_by_direction_mₑ": {"in the ab plane": 18, "along c": 3.9}, "electron_density_of_states_mass_mₑ": 10, "effective_density_of_conduction_states_at_300_K_per_cm3": 8e+20, "distance_to_the_next_conduction_band_of_its_spin_eV": 0.75, "hole_mass_mₑ": 9.6, "hole_masses_by_direction_mₑ": {"in the ab plane": 11, "along c": 7.7}, "hole_density_of_states_mass_mₑ": 14, "effective_density_of_valence_states_at_300_K_per_cm3": 1.4e+21, "distance_to_the_next_valence_band_of_its_spin_eV": 0.05}, "ground_state": {"method": "r²SCAN+U", "program": "dft", "energy_above_hull_meV_per_atom": 77, "magnetic_order": "antiferromagnetic", "kind_of_order_is_decided_in_this_method": false}, "notes_on_the_results": {"notes": ["The gap of these bands, 0.53 eV, is well under HSE06's, 1.82, but HSE06 can overstate the gaps of such compounds, so either may be the nearer.", "The real crystal may be a metal, without these band edges.", "The magnetic cell is twice as large as the crystal's primitive cell. That folds the bands, so the next band can be the same one, brought from another wavevector.", "The remaining notes are on the crystal's structure and ground state.", "The magnetic order is in doubt, since the runs that ranked the orders may have filled the orbitals differently.", "In its magnetic order, a distortion strains the crystal by up to 1.7% and shifts atoms by up to 0.08 Å, which is averaged out in the structure that is given.", "The crystal has moments on Ru, which has no U, and in our tests on such compounds the gap in r²SCAN+U was typically a third of HSE06's.", "The ground state leaves out spin–orbit coupling, which is strong on Ru, and can change or remove the moments, and with them the order and any gap."], "on_the_method": {"known_error": "We have no test on magnets or on bands as narrow as its electrons' and holes', whose masses depend strongly on the functional and the U, and whose real carriers often hop as small polarons."}}, "run_times": {"this_property": ["r²SCAN+U single point with band energies, 5 runs (20 atoms, 400 k-points, spin-polarised): from 1.8 min (bands at 1 k-point) to 3.3 min (bands at 320 k-points) on 16 vCPUs (AMD EPYC), summing to 13 min.", "BoltzTraP2, band interpolation and Boltzmann transport (20 atoms, 8 bands, 394 irreducible k-points): 6 s on 4 vCPUs (AMD EPYC).", "Together these used 3.4 vCPU-hours."]}}